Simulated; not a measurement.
{"formula": "V2I3Br", "space_group": "C2/m", "property": "electric field gradients and quadrupole couplings", "method": {"name": "r²SCAN+U+rVV10 (U = 1 eV on V)", "program": "dft", "known_error": "In our tests on 74 crystals, none a known magnet or with a U, 83 quadrupole couplings lay typically 10% from the measured ones, but small ones can be far off, and in four salts with nearly degenerate d orbitals Fe's Mössbauer splittings were mostly 1.6 to 3 times too large."}, "notes": ["The gradients are for atoms at rest. Vzz is the tensor's principal value of largest size. A coupling is the size of eQVzz/h, for the isotope's tabulated quadrupole moment Q (Stone, IAEA, INDC(NDS)-0833, 2021). A site's number counts its element's sites in the structure's order.", "Spin–orbit coupling is left out, which can move the gradients at and beside I. In our tests it moved some heavy elements' by next to nothing, and Bi's in Bi₂Se₃ by over half.", "The gradients are those of the magnetic state, whose order, uneven filling of the orbitals or slight distortion can give a site a gradient or an asymmetry that the structure's symmetry forbids. Where it makes a site's atoms differ, the largest is given. An NQR line leaves out the hyperfine field of that order, which would split it.", "The remaining notes are on the crystal's structure and ground state.", "In our tests on five chlorides and bromides, the gap in r²SCAN with a U was up to 1.5 eV too narrow.", "r²SCAN+U+rVV10 can choose the wrong magnetic order, or give one to a crystal that really has none."], "caution": "The crystal's structure or ground state is in some doubt; see the notes after the results.", "values": {"sites": {"V1": {"Vzz_1e21_V_per_m2": -0.62, "asymmetry": 0.77, "isotope": "51V", "quadrupole_coupling_size_MHz": 0.774, "highest_NQR_line_MHz": 0.155}, "V2": {"Vzz_1e21_V_per_m2": 0.5, "asymmetry": 0.53, "isotope": "51V", "quadrupole_coupling_size_MHz": 0.628, "highest_NQR_line_MHz": 0.131}, "I1": {"Vzz_1e21_V_per_m2": -2.5, "asymmetry": 0.77, "isotope": "127I", "quadrupole_coupling_size_MHz": 41.6, "highest_NQR_line_MHz": 11.4}, "I2": {"Vzz_1e21_V_per_m2": -2.49, "asymmetry": 0.49, "isotope": "127I", "quadrupole_coupling_size_MHz": 41.5, "highest_NQR_line_MHz": 11.9}, "I3": {"Vzz_1e21_V_per_m2": -6.05, "asymmetry": 0.42, "isotope": "127I", "quadrupole_coupling_size_MHz": 101, "highest_NQR_line_MHz": 29.2}, "Br": {"Vzz_1e21_V_per_m2": -6.12, "asymmetry": 0.56, "Vzz_axis": "at 67° to its shortest bond (to V)", "isotope": "79Br", "quadrupole_coupling_size_MHz": 45.7, "highest_NQR_line_MHz": 24.0}}}, "structure": {"cell": {"a": 17.616, "b": 4.032, "c": 13.751, "beta": 129.77}, "sites": [["V", "4i", 0.2484, 0, 0.1286], ["V", "4i", 0.2528, 0, 0.6287], ["I", "4i", 0.1228, 0, 0.1903], ["I", "4i", 0.3719, 0, 0.5523], ["I", "4i", 0.3697, 0, 0.0595], ["Br", "4i", 0.1472, 0, 0.7064]], "relaxed_in": "r²SCAN+U+rVV10 (U = 1 eV on V)", "starting_structure": "a guess, made by putting other elements into another crystal's structure, and relaxing or resizing it with learned potentials"}, "ground_state": {"method": "r²SCAN+U+rVV10", "program": "dft", "energy_above_hull_meV_per_atom": 12, "magnetic_order": "antiferromagnetic", "kind_of_order_is_decided_in_this_method": false}, "notes_on_the_results": {"notes": ["By Löwdin's projections, Br's p orbital along the axis of Vzz holds 1.86 electrons, and the two across it 1.81 each on average. These counts move charge from anions to cations, so they compare only between sites with like neighbours, and to about 0.03 electron. In our tests an imbalance of under 0.2 electron followed the gradient poorly.", "The remaining notes are on the crystal's structure and ground state.", "The magnetic order is undecided, since the lowest states are too close to rank with confidence."]}, "run_times": {"this_property": ["r²SCAN+U+rVV10 single point with electric field gradients (24 atoms, 80 k-points, spin-polarised): 75 s on 16 vCPUs (Intel Xeon).", "r²SCAN+U+rVV10 single point (24 atoms, 80 k-points, spin-polarised): 2.7 min on 16 vCPUs (Intel Xeon).", "Together these used 63 vCPU-minutes."]}}